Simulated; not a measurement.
{"material": "GaAs₀.₁₂₅P₀.₅₆₂₅Sb₀.₃₁₂₅/Ge on Ge(110)", "family": "junctions between semiconductors of different families", "design": {"substrate": "Ge", "face": "110", "first": "GaAs0.125P0.5625Sb0.3125", "second": "Ge"}, "junction": "GaAs₀.₁₂₅P₀.₅₆₂₅Sb₀.₃₁₂₅/Ge on Ge(110)", "substrate": "Ge", "face": "110", "method": "VASP. Each layer is strained to the substrate's lattice and relaxed in r²SCAN+rVV10. Its band edges are HSE06's, plus the shift that spin–orbit coupling gives the valence edge in r²SCAN. A superlattice of the two, relaxed in r²SCAN, lines them up. An alloy's conduction edge is the centre of its lowest unfolded valley. Its valence edge comes from the centre of its cell's three top levels, split again by the standard three-band formula, with its parents' calculated splitting under this strain and the cell's own strength of spin–orbit coupling.", "check_against_measurements": {"summary": "Against 14 measured junctions between families, the barrier for holes missed by 0.38 eV on average and by up to 0.75. Ten have germanium or its tin alloy as one side, six of them from one laboratory, and all ten steps came out too large in size. Only two join a III–V to a II–VI, and both came out about 0.2 eV too small. The other two, with silicon and copper chloride, came out 0.6 eV too small, and silicon-rich layers were left out of these rules after that was seen. Ten were measured on (001), where the offset depends on the interface's make-up, and all were calculated on (110). Barriers for electrons missed by 0.34 on average, their changes were no better than predicting none, and the gaps weren't scored.", "properties": {"barrier for holes": {"bar": "missed, with values 0.38 eV off on average against a bar of 0.34, though its error in a change is 0.17 where predicting no change has 0.49", "least_change_taken_as_resolved": "0.65 eV"}}, "failed": {"barrier for electrons": "an error in a change of 0.34 eV, against a bar of 0.17 and 0.33 for predicting no change"}}, "limits": "The atoms are at rest and the interfaces abrupt. Each layer is taken as coherent and uniform, whether or not it could be grown so. This method's gaps are mostly too small, by up to about 0.3 eV in cubic III–V compounds, 0.5 in cubic II–VI ones and 0.9 in ZnO, so it can close a narrow gap that is really open. Real interfaces between families mix and dope each other, which is left out. Against the centre of the top levels in cells of 256 atoms, in r²SCAN without spin–orbit coupling, an alloy's valence edge was mostly within 0.04 eV, but up to 0.12 too low in alloys of very unlike anions, whose highest, partly localised level lay up to 0.18 above it. The small cell also mixes the valleys, so the conduction edge can lie 0.3 eV above the cell's lowest level, and is then uncertain by about 0.1.", "definition": "A barrier is the step in energy that a carrier meets in passing from the first layer into the second, as the mean of the superlattice's two interfaces. For electrons it is the second layer's conduction edge less the first's, and for holes the first layer's valence edge less the second's.", "barriers_eV": {"HSE06": {"electrons": -0.326, "holes": -0.418}, "HSE06 with spin–orbit coupling": {"electrons": -0.326, "holes": -0.39}}, "alignment_as_calculated": "of type I, with both carriers in the second layer, though its smaller barrier is near enough to zero for the method's error to change the type", "first_layer": {"material": "GaAs0.125P0.5625Sb0.3125", "cell": "one special quasirandom structure of 32 atoms", "unstrained_a_by_Vegards_law_A": 5.673, "mean_strain_in_plane_percent": -0.41, "strain_along_growth_axis_percent": 0.18, "mean_tensile_stress_in_plane_GPa": -0.6, "mean_bond_lengths_A": {"Ga–As": 2.469, "Ga–P": 2.381, "Ga–Sb": 2.583}, "band_gap_eV": {"HSE06": 1.555, "HSE06 with spin–orbit coupling": 1.432}, "HSE06_valleys_above_conduction_edge_eV": {"L": [0.07, 0.06, 0.01, 0.0], "Δ": [0.12, 0.12, 0.01], "Γ": [0.05], "X": [0.21, 0.21, 0.05]}, "splitting_of_top_two_valence_bands_from_its_parents_under_this_strain_eV": 0.032, "small_cells_own_highest_level_above_the_valence_edge_eV": 0.074, "structure_before_relaxing": {"cell_A": [[7.99, 0.0, 0.0], [0.0, 11.3, 0.0], [0.0, 0.0, 8.042]], "symbols": ["Ga", "P", "Ga", "As", "Ga", "P", "Ga", "P", "Ga", "P", "Ga", "Sb", "Ga", "P", "Ga", "Sb", "Ga", "Sb", "Ga", "P", "Ga", "As", "Ga", "P", "Ga", "P", "Ga", "Sb", "Ga", "Sb", "Ga", "P"], "positions_A": [[0.0, 0.0, 1.005], [0.0, 1.412, 3.016], [1.998, 2.825, 3.016], [1.998, 4.238, 1.005], [0.0, 0.0, 5.027], [0.0, 1.412, 7.037], [1.998, 2.825, 7.037], [1.998, 4.238, 5.027], [0.0, 5.65, 1.005], [0.0, 7.062, 3.016], [1.998, 8.475, 3.016], [1.998, 9.888, 1.005], [0.0, 5.65, 5.027], [0.0, 7.062, 7.037], [1.998, 8.475, 7.037], [1.998, 9.888, 5.027], [3.995, 0.0, 1.005], [3.995, 1.412, 3.016], [5.993, 2.825, 3.016], [5.993, 4.238, 1.005], [3.995, 0.0, 5.027], [3.995, 1.412, 7.037], [5.993, 2.825, 7.037], [5.993, 4.238, 5.027], [3.995, 5.65, 1.005], [3.995, 7.062, 3.016], [5.993, 8.475, 3.016], [5.993, 9.888, 1.005], [3.995, 5.65, 5.027], [3.995, 7.062, 7.037], [5.993, 8.475, 7.037], [5.993, 9.888, 5.027]]}, "structure_after_relaxing": {"cell_A": [[7.99, 0.0, 0.0], [0.0, 11.3, 0.0], [0.0, 0.0, 8.037]], "symbols": ["Ga", "P", "Ga", "As", "Ga", "P", "Ga", "P", "Ga", "P", "Ga", "Sb", "Ga", "P", "Ga", "Sb", "Ga", "Sb", "Ga", "P", "Ga", "As", "Ga", "P", "Ga", "P", "Ga", "Sb", "Ga", "Sb", "Ga", "P"], "positions_A": [[-0.011, 0.287, 1.031], [-0.043, 1.526, 3.05], [1.843, 2.908, 3.086], [1.957, 4.245, 1.013], [-0.111, 0.14, 4.999], [-0.029, 1.515, 7.002], [1.945, 2.869, 6.957], [1.945, 4.256, 5.014], [-0.065, 5.676, 1.002], [-0.024, 6.959, 3.043], [2.0, 8.222, 3.031], [1.927, 9.875, 1.028], [-0.011, 5.62, 5.027], [-0.054, 6.94, 7.004], [1.806, 8.318, 7.042], [1.964, 9.869, 5.022], [3.989, 0.085, 0.878], [4.011, 1.486, 3.035], [6.121, 2.975, 3.018], [6.042, 4.245, 1.015], [4.162, -0.067, 5.106], [4.026, 1.515, 6.971], [6.045, 2.933, 7.024], [6.034, 4.25, 5.014], [4.067, 5.551, 1.139], [4.033, 6.947, 3.059], [6.013, 8.36, 3.141], [6.05, 9.881, 1.01], [3.994, 5.487, 4.921], [4.018, 6.992, 7.021], [6.158, 8.465, 6.891], [6.08, 9.87, 5.007]]}}, "second_layer": {"material": "Ge", "cell": "four atoms", "unstrained_a_by_Vegards_law_A": 5.65, "mean_strain_in_plane_percent": 0.0, "strain_along_growth_axis_percent": -0.0, "mean_tensile_stress_in_plane_GPa": -0.1, "mean_bond_lengths_A": {"Ge–Ge": 2.447}, "band_gap_eV": {"HSE06": 0.812, "HSE06 with spin–orbit coupling": 0.716}, "HSE06_valleys_above_conduction_edge_eV": {"L": [-0.0, -0.0, 0.0, 0.0], "Γ": [0.09], "Δ": [0.24, 0.24, 0.24], "X": [0.44, 0.44, 0.44]}, "r2SCAN_splitting_of_top_two_valence_bands_eV": 0.0, "structure_before_relaxing": {"cell_A": [[3.995, 0.0, 0.0], [0.0, 5.65, 0.0], [0.0, 0.0, 3.995]], "symbols": ["Ge", "Ge", "Ge", "Ge"], "positions_A": [[0.0, 0.0, 0.999], [0.0, 1.412, 2.996], [1.998, 2.825, 2.996], [1.998, 4.238, 0.999]]}, "structure_after_relaxing": {"cell_A": [[3.995, 0.0, 0.0], [0.0, 5.65, 0.0], [0.0, 0.0, 3.995]], "symbols": ["Ge", "Ge", "Ge", "Ge"], "positions_A": [[0.0, 0.0, 0.999], [0.0, 1.412, 2.996], [1.998, 2.825, 2.996], [1.998, 4.238, 0.999]]}}, "superlattice_before_relaxing": {"cell_A": [[7.99, 0.0, 0.0], [0.0, 11.3, 0.0], [0.0, 0.0, 32.055]], "symbols": ["Ga", "P", "Ga", "As", "Ga", "P", "Ga", "P", "Ga", "P", "Ga", "Sb", "Ga", "P", "Ga", "Sb", "Ga", "Sb", "Ga", "P", "Ga", "As", "Ga", "P", "Ga", "P", "Ga", "Sb", "Ga", "Sb", "Ga", "P", "Ga", "P", "Ga", "As", "Ga", "P", "Ga", "P", "Ga", "P", "Ga", "Sb", "Ga", "P", "Ga", "Sb", "Ga", "Sb", "Ga", "P", "Ga", "As", "Ga", "P", "Ga", "P", "Ga", "Sb", "Ga", "Sb", "Ga", "P", "Ge", "Ge", "Ge", "Ge", "Ge", "Ge", "Ge", "Ge", "Ge", "Ge", "Ge", "Ge", "Ge", "Ge", "Ge", "Ge", "Ge", "Ge", "Ge", "Ge", "Ge", "Ge", "Ge", "Ge", "Ge", "Ge", "Ge", "Ge", "Ge", "Ge", "Ge", "Ge", "Ge", "Ge", "Ge", "Ge", "Ge", "Ge", "Ge", "Ge", "Ge", "Ge", "Ge", "Ge", "Ge", "Ge", "Ge", "Ge", "Ge", "Ge", "Ge", "Ge", "Ge", "Ge", "Ge", "Ge", "Ge", "Ge", "Ge", "Ge", "Ge", "Ge", "Ge", "Ge"], "positions_A": [[7.979, 0.287, 1.031], [7.948, 1.526, 3.05], [1.843, 2.908, 3.086], [1.957, 4.245, 1.013], [7.88, 0.14, 4.999], [7.961, 1.515, 7.002], [1.945, 2.869, 6.957], [1.945, 4.256, 5.014], [7.925, 5.676, 1.002], [7.966, 6.959, 3.043], [2.0, 8.222, 3.031], [1.927, 9.875, 1.028], [7.979, 5.62, 5.027], [7.936, 6.94, 7.004], [1.806, 8.318, 7.042], [1.964, 9.869, 5.022], [3.989, 0.085, 0.878], [4.011, 1.486, 3.035], [6.121, 2.975, 3.018], [6.042, 4.245, 1.015], [4.162, 11.233, 5.106], [4.026, 1.515, 6.971], [6.045, 2.933, 7.024], [6.034, 4.25, 5.014], [4.067, 5.551, 1.139], [4.033, 6.947, 3.059], [6.013, 8.36, 3.141], [6.05, 9.881, 1.01], [3.994, 5.487, 4.921], [4.018, 6.992, 7.021], [6.158, 8.465, 6.891], [6.08, 9.87, 5.007], [7.979, 0.287, 9.068], [7.948, 1.526, 11.087], [1.843, 2.908, 11.123], [1.957, 4.245, 9.051], [7.88, 0.14, 13.036], [7.961, 1.515, 15.039], [1.945, 2.869, 14.994], [1.945, 4.256, 13.052], [7.925, 5.676, 9.04], [7.966, 6.959, 11.08], [2.0, 8.222, 11.068], [1.927, 9.875, 9.065], [7.979, 5.62, 13.064], [7.936, 6.94, 15.042], [1.806, 8.318, 15.08], [1.964, 9.869, 13.059], [3.989, 0.085, 8.915], [4.011, 1.486, 11.072], [6.121, 2.975, 11.055], [6.042, 4.245, 9.053], [4.162, 11.233, 13.143], [4.026, 1.515, 15.008], [6.045, 2.933, 15.062], [6.034, 4.25, 13.051], [4.067, 5.551, 9.176], [4.033, 6.947, 11.096], [6.013, 8.36, 11.179], [6.05, 9.881, 9.047], [3.994, 5.487, 12.958], [4.018, 6.992, 15.058], [6.158, 8.465, 14.928], [6.08, 9.87, 13.045], [7.99, 0.0, 17.074], [7.99, 1.412, 19.071], [1.998, 2.825, 19.071], [1.998, 4.238, 17.074], [7.99, 0.0, 21.069], [7.99, 1.412, 23.066], [1.998, 2.825, 23.066], [1.998, 4.238, 21.069], [7.99, 0.0, 25.064], [7.99, 1.412, 27.062], [1.998, 2.825, 27.062], [1.998, 4.238, 25.064], [7.99, 0.0, 29.059], [7.99, 1.412, 31.057], [1.998, 2.825, 31.057], [1.998, 4.238, 29.059], [7.99, 5.65, 17.074], [7.99, 7.062, 19.071], [1.998, 8.475, 19.071], [1.998, 9.888, 17.074], [7.99, 5.65, 21.069], [7.99, 7.062, 23.066], [1.998, 8.475, 23.066], [1.998, 9.888, 21.069], [7.99, 5.65, 25.064], [7.99, 7.062, 27.062], [1.998, 8.475, 27.062], [1.998, 9.888, 25.064], [7.99, 5.65, 29.059], [7.99, 7.062, 31.057], [1.998, 8.475, 31.057], [1.998, 9.888, 29.059], [3.995, 0.0, 17.074], [3.995, 1.412, 19.071], [5.993, 2.825, 19.071], [5.993, 4.238, 17.074], [3.995, 0.0, 21.069], [3.995, 1.412, 23.066], [5.993, 2.825, 23.066], [5.993, 4.238, 21.069], [3.995, 0.0, 25.064], [3.995, 1.412, 27.062], [5.993, 2.825, 27.062], [5.993, 4.238, 25.064], [3.995, 0.0, 29.059], [3.995, 1.412, 31.057], [5.993, 2.825, 31.057], [5.993, 4.238, 29.059], [3.995, 5.65, 17.074], [3.995, 7.062, 19.071], [5.993, 8.475, 19.071], [5.993, 9.888, 17.074], [3.995, 5.65, 21.069], [3.995, 7.062, 23.066], [5.993, 8.475, 23.066], [5.993, 9.888, 21.069], [3.995, 5.65, 25.064], [3.995, 7.062, 27.062], [5.993, 8.475, 27.062], [5.993, 9.888, 25.064], [3.995, 5.65, 29.059], [3.995, 7.062, 31.057], [5.993, 8.475, 31.057], [5.993, 9.888, 29.059]]}, "superlattice_after_relaxing": {"cell_A": [[7.99, 0.0, 0.0], [0.0, 11.3, 0.0], [0.0, 0.0, 32.055]], "symbols": ["Ga", "P", "Ga", "As", "Ga", "P", "Ga", "P", "Ga", "P", "Ga", "Sb", "Ga", "P", "Ga", "Sb", "Ga", "Sb", "Ga", "P", "Ga", "As", "Ga", "P", "Ga", "P", "Ga", "Sb", "Ga", "Sb", "Ga", "P", "Ga", "P", "Ga", "As", "Ga", "P", "Ga", "P", "Ga", "P", "Ga", "Sb", "Ga", "P", "Ga", "Sb", "Ga", "Sb", "Ga", "P", "Ga", "As", "Ga", "P", "Ga", "P", "Ga", "Sb", "Ga", "Sb", "Ga", "P", "Ge", "Ge", "Ge", "Ge", "Ge", "Ge", "Ge", "Ge", "Ge", "Ge", "Ge", "Ge", "Ge", "Ge", "Ge", "Ge", "Ge", "Ge", "Ge", "Ge", "Ge", "Ge", "Ge", "Ge", "Ge", "Ge", "Ge", "Ge", "Ge", "Ge", "Ge", "Ge", "Ge", "Ge", "Ge", "Ge", "Ge", "Ge", "Ge", "Ge", "Ge", "Ge", "Ge", "Ge", "Ge", "Ge", "Ge", "Ge", "Ge", "Ge", "Ge", "Ge", "Ge", "Ge", "Ge", "Ge", "Ge", "Ge", "Ge", "Ge", "Ge", "Ge", "Ge", "Ge"], "positions_A": [[7.988, 0.174, 1.112], [7.942, 1.453, 3.096], [1.853, 2.826, 3.114], [1.979, 4.252, 1.088], [7.874, 0.08, 5.041], [7.963, 1.438, 7.037], [1.945, 2.789, 6.981], [1.944, 4.173, 5.041], [7.935, 5.663, 1.033], [7.959, 6.874, 3.106], [2.001, 8.113, 3.029], [1.962, 9.785, 1.034], [7.98, 5.54, 5.074], [7.941, 6.877, 7.034], [1.81, 8.26, 7.035], [1.958, 9.806, 4.999], [3.988, 0.04, 0.902], [4.017, 1.409, 3.074], [6.109, 2.914, 3.025], [6.017, 4.249, 1.039], [4.161, 11.16, 5.145], [4.024, 1.433, 7.014], [6.044, 2.848, 7.04], [6.037, 4.168, 5.034], [4.058, 5.628, 1.037], [4.037, 6.863, 3.074], [6.004, 8.267, 3.189], [6.019, 9.803, 1.073], [3.996, 5.397, 4.929], [4.017, 6.923, 7.017], [6.157, 8.394, 6.919], [6.081, 9.803, 5.038], [7.982, 0.206, 9.088], [7.947, 1.462, 11.087], [1.842, 2.846, 11.12], [1.958, 4.176, 9.054], [7.878, 0.037, 12.999], [7.965, 1.396, 14.985], [1.943, 2.783, 14.991], [1.944, 4.178, 13.054], [7.927, 5.601, 9.056], [7.965, 6.875, 11.097], [2.0, 8.13, 11.086], [1.931, 9.795, 9.084], [7.986, 5.566, 13.097], [7.96, 6.968, 15.06], [1.827, 8.381, 15.233], [1.956, 9.771, 13.078], [3.991, 0.01, 8.964], [4.011, 1.421, 11.119], [6.119, 2.913, 11.047], [6.041, 4.174, 9.047], [4.158, 11.119, 13.159], [4.02, 1.392, 15.026], [6.045, 2.823, 15.018], [6.042, 4.178, 13.042], [4.066, 5.478, 9.169], [4.034, 6.86, 11.098], [6.012, 8.268, 11.201], [6.05, 9.804, 9.08], [3.996, 5.412, 12.971], [4.013, 7.011, 15.024], [6.153, 8.508, 15.058], [6.081, 9.772, 13.061], [7.987, 0.116, 17.019], [7.994, 1.499, 19.047], [1.988, 2.908, 19.047], [1.972, 4.223, 16.989], [7.991, 0.061, 21.037], [7.988, 1.497, 23.035], [1.997, 2.913, 23.047], [2.002, 4.324, 21.043], [7.99, 0.084, 25.043], [7.991, 1.475, 27.065], [1.999, 2.885, 27.057], [1.995, 4.315, 25.062], [7.989, 0.1, 29.102], [7.991, 1.504, 31.133], [1.994, 2.913, 31.059], [2.002, 4.316, 29.046], [7.977, 5.679, 17.048], [7.994, 7.154, 19.019], [1.992, 8.582, 19.074], [1.961, 9.95, 17.056], [7.988, 5.728, 21.019], [7.988, 7.132, 23.031], [1.995, 8.543, 23.062], [2.002, 9.957, 21.08], [7.989, 5.733, 25.044], [7.99, 7.152, 27.041], [1.996, 8.573, 27.035], [1.994, 9.969, 25.037], [7.988, 5.701, 29.015], [7.986, 7.027, 31.048], [1.986, 8.417, 30.895], [2.001, 9.983, 29.031], [3.996, 0.028, 17.061], [3.988, 1.487, 19.036], [5.999, 2.889, 19.066], [6.016, 4.22, 17.028], [3.993, 0.079, 21.04], [3.996, 1.501, 23.034], [5.993, 2.916, 23.058], [5.986, 4.32, 21.051], [3.995, 0.076, 25.021], [3.995, 1.475, 27.023], [5.991, 2.881, 27.07], [5.995, 4.313, 25.074], [3.998, 0.112, 29.047], [3.998, 1.511, 31.06], [6.0, 2.931, 31.097], [5.988, 4.313, 29.06], [4.003, 5.573, 17.175], [3.991, 7.148, 19.052], [5.998, 8.57, 19.024], [6.027, 9.954, 17.001], [3.996, 5.746, 21.058], [3.996, 7.137, 23.065], [5.993, 8.549, 23.042], [5.987, 9.957, 21.041], [3.996, 5.728, 25.064], [3.995, 7.155, 27.052], [5.994, 8.572, 27.037], [5.995, 9.969, 25.031], [3.997, 5.721, 29.034], [3.999, 7.036, 31.079], [6.003, 8.427, 30.92], [5.99, 9.984, 29.041]]}, "run_times": ["r²SCAN+rVV10 relaxation of a strained layer in VASP, 2 runs (4 to 32 atoms): 65 to 2,134 s each on 16 vCPUs (AMD EPYC, Intel Xeon).", "r²SCAN and HSE06 levels of a strained layer in VASP, 2 runs (4 to 32 atoms): 246 to 2,166 s each on 16 vCPUs (AMD EPYC, Intel Xeon).", "r²SCAN levels of a strained layer, without and with spin–orbit coupling, in VASP, 2 runs (4 to 32 atoms): 62 to 833 s each on 16 vCPUs (Intel Xeon).", "r²SCAN relaxation of the superlattice in VASP (128 atoms): 2,807 s on 60 vCPUs (AMD EPYC)."]}